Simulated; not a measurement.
{"property": "capture of carriers at a defect's level", "host": "Hf₀.₅Zr₀.₅O₂ in hafnia's polar orthorhombic form, with Hf and Zr in alternate (001) planes", "formula": "HfZrO4", "space_group": "Pc", "defect": "Al on a site of Zr", "symbol": "Al_Zr", "level": "(+1/0)", "series": ["Capture at the levels of Al_Zr in Hf₀.₅Zr₀.₅O₂ in hafnia's polar orthorhombic form, with Hf and Zr in alternate (001) planes", "Capture at the (+1/0) level of Al_Zr in Hf₀.₅Zr₀.₅O₂ in hafnia's polar orthorhombic form, with Hf and Zr in alternate (001) planes, alone and with a neighbouring defect", "Capture at the (+1/0) level of defects on a site of Zr in Hf₀.₅Zr₀.₅O₂ in hafnia's polar orthorhombic form, with Hf and Zr in alternate (001) planes", "Capture at the (+1/0) level of Al on a cation's site, in several hosts"], "method": "Every value is calculated by DFT, and not measured, in our plane-wave PAW DFT code. Each is under its method's name: the screened hybrid HSE06; DD-r²SCAN, which is r²SCAN with a share of 1/ε∞ = 0.205 of unscreened exact exchange; the middle-range hybrid HISS; or plain r²SCAN, whose gap is too narrow. The cell has 144 sites, on r²SCAN's lattice, with one mean-value k-point and smooth cutoffs centred on 510 eV (HSE06 and HISS) and 540 eV (DD-r²SCAN and r²SCAN). Each charge's start came from a search of many sites, shapes and spins in r²SCAN and HSE06, on an earlier build. HSE06 relaxed those starts. To find two states that a downhill path joins, one charge's structure is then given the other charge and relaxed. Each method relaxed both states at those spins, and followed each along the line through the minima, with closed shells kept unpolarised. Lower electronic states were searched for at both minima's structures, and not at the other points. The points take a looser SCF tolerance than the default, which moved a test's energy by under 0.2 meV. Where the carrier leaves its orbital on the defect, the difference of the two curves is extended as a straight line. Levels have Kumagai and Oba's correction (Phys. Rev. B 89, 195205), and count from that method's own band edges. The ions beyond the cell are added, as a second vibration that a point charge displaces, to the relaxation energies, Huang–Rhys factors, light, barriers and cross-sections. Cross-sections follow Alkauskas, Yan and Van de Walle (Phys. Rev. B 90, 075202), on each method's anharmonic curves. All take HSE06's electron–phonon coupling with the bands within 26 meV of the edge, uncorrected for the cell's charge, and a point charge's Sommerfeld factor at HSE06's harmonic mean mass. That analysis is by our own code. There is no spin–orbit coupling, dispersion term, vibrational entropy or narrowing of the gap by vibrations.", "lab_check": {"result": "This kind missed most of the marks that were set before it was compared with measurements. Only its levels passed. The figures are HSE06's, mostly for Si, Ge and GaN, and no gate oxide or silicon nitride was checked.", "levels": "Passed in HSE06 and DD-r²SCAN, and missed in the other two. 55 of 57 were found, and missed by 0.13 eV on average (10% of the gap), and by up to 0.67. DD-r²SCAN's missed by 0.13, HISS's by 0.18 and r²SCAN's by 0.28. Differences within a host missed by 0.14 eV, which is 90% of their mean size, though those over 0.2 eV had the right sign in 93% of pairs. The only three in oxides (Ga₂O₃ and ZnO) were all about 0.4 eV too shallow (34 to 71% of their depth). HSE06's gaps of GaN and AlN are 8% too narrow, and the other hybrids' 5 to 16% too wide. Oxides' gaps may be further off.", "relaxation_energies": "Missed. 20 were too large by 0.17 eV on average (53% of the measured mean), as an offset and not a factor, and the other hybrids' were larger still. In GaN about 0.07 eV of that comes from how the measured ones are defined. Changes within a host were good to 28%, and those over 0.1 eV had the right sign in 96% of pairs. Ten phonon energies were 37% too low, largely as they leave out the ions beyond the cell.", "light": "Missed. All 16 energies were too low, by 0.45 eV on average (17%; DD-r²SCAN's missed by 12% and HISS's by 11%) and by up to 1.3 in ZnO, though changes over 0.2 eV within a host all had the right sign. Ten widths in GaN were within 11% on average, but their order was unreliable.", "cross_sections": "Missed badly. 30 of 44 got a value. The 16 that release under three times their relaxation energy were off by a median factor of 10, and by up to 10⁵. The other 14 were off by a median factor of about 6,000, and by up to 10¹⁰ or more, nearly all too low, as were all 7 at attractive centres.", "barriers": "Missed. The cross-sections' own had a value for only 11, which missed by 0.02 eV on average, or as much as their size. Of the 16 classical barriers on the curves, 8 were under 0.1 eV, and the rest were 0.12 to 2.3 eV. So a high barrier or a small cross-section here doesn't show that the real capture is slow."}, "known_error": "A random sample, of 69 levels of 25 defects, was repeated in HSE06 in a cell about twice as large, at one k-point. In gaps over 2 eV the levels moved by 0.3% of the gap on average, the relaxation energies by 1.5% of their mean and the barriers by 5% of theirs. In narrower gaps those were 1.3%, 7% and 27%, the last mostly in a few cases. Cross-sections typically moved under twofold, but at worst by over 10⁵ (in Ge). By the later, fuller set of those repeats, about one in nine distances between the minima, and one in seven Huang–Rhys factors, moved by 10% or more. Searching 26 crossings in all coordinates changed their barriers by about 20% of their mean, and lowered 5 by over 0.1 eV. In a small cell, VASP's HSE06 repeated 172 sums of the two relaxation energies to 0.3% of their mean in the wider gaps, and to 0.5% in the narrower. In one more it ended in another electronic state, and was 55% higher. A barrier that rests on an extended curve is rough. Searching 61 defects again, with three times the random moves, found a lower state at 7 of their 183 stable charges (4%).", "definitions": "Q is the mass-weighted distance along the straight line from the higher charge's minimum (x = 0) to the lower's (x = 1). A charge's relaxation energy is its energy at the other's structure above its own minimum. Its phonon energy is from the cell's curvature along Q about that minimum, and its Huang–Rhys factor counts the phonons in its relaxation. A barrier on the curves is the least classical energy at which the two states meet, with the carrier at its band's edge. Tunnelling or a crossing off the line can make a real activation energy far lower, and a repulsive centre's field adds to it. Marcus's is (released − λ)²/4λ, for the mean relaxation energy λ, where the two are within twofold. A capture is inverted if it releases more than the final charge's relaxation energy. Light's energies are vertical ones, between the level and that band's edge. They're given where they lie in the gap and both charges keep the carrier on the defect, and don't show that it glows. A width is at half height, for a Gaussian. It takes one vibration along the line for all those in the cell, and so is narrower than they would give wherever soft and stiff ones both take part. A cross-section is for direct capture by many phonons alone, into one final structure, and is the coefficient over √(3kT/m), with the density-of-states mass. It leaves out capture through excited or hydrogen-like states, other vibrations, Auger capture and light, so a real one can be far larger. The carrier is taken to be in its band, though many oxides trap holes by themselves. A host's atom between the sites, with an empty site beside it, has sometimes just swung aside by about 1 Å, with its bonds whole. A small v is a vacancy.", "notes_with_values_in_HSE06_unless_they_name_another_method": ["In this host HSE06 traps a hole with no defect, about 0.35 eV from its band's edge. So a defect binds one only by as much as its level is deeper than that.", "Some of these results are doubtful; see the notes after them."], "band_gap_eV": {"HSE06": 5.62, "DD-r²SCAN": 6.33, "HISS": 6.49, "r²SCAN": 4.47}, "level_above_valence_band_eV": {"HSE06": 0.54, "DD-r²SCAN": 0.95, "HISS": 1.06, "r²SCAN": -0.1}, "distance_between_the_minima_u½Å": {"HSE06": 3.16, "DD-r²SCAN": 3.25, "HISS": 3.35, "r²SCAN": 2.49}, "longest_move_of_an_atom_Å": {"HSE06": 0.17, "DD-r²SCAN": 0.17, "HISS": 0.18, "r²SCAN": 0.13}, "part_of_each_relaxation_energy_from_ions_beyond_the_cell_eV": 0.29, "states": [{"charge": 1, "net_spin_μB": 2, "structure_in_HSE06": "One Al lies 0.30 Å from a 7-fold site of Zr, with 6 O at 1.90 to 2.03 Å.", "relaxation_is_a_rough_one_from_an_extended_curve_in": "HSE06, DD-r²SCAN and r²SCAN", "relaxation_energy_eV": {"HSE06": 1.06, "DD-r²SCAN": 1.21, "HISS": 1.37, "r²SCAN": 0.76}, "phonon_energy_meV": {"HSE06": 27, "DD-r²SCAN": 28, "HISS": 29, "r²SCAN": 22}, "Huang_Rhys_factor": {"HSE06": 32.0, "DD-r²SCAN": 37.0, "HISS": 41.0, "r²SCAN": 25.0}}, {"charge": 0, "net_spin_μB": 1, "structure_in_HSE06": "One Al lies 0.36 Å from a 7-fold site of Zr, with 6 O at 1.91 to 2.00 Å.", "relaxation_energy_eV": {"HSE06": 1.31, "DD-r²SCAN": 1.38, "HISS": 1.48, "r²SCAN": 0.96}, "phonon_energy_meV": {"HSE06": 31, "DD-r²SCAN": 31, "HISS": 31, "r²SCAN": 31}, "Huang_Rhys_factor": {"HSE06": 37.0, "DD-r²SCAN": 39.0, "HISS": 42.0, "r²SCAN": 25.0}}], "electron_capture": {"reaction": "Al_Zr(+1) + e⁻ → Al_Zr(0)", "centre": "attractive", "energy_released_eV": {"HSE06": 5.08, "DD-r²SCAN": 5.39, "HISS": 5.43, "r²SCAN": 4.56}, "barrier_rests_on_an_extended_curve_in": "HSE06, DD-r²SCAN, HISS and r²SCAN", "barrier_on_the_curves_eV": {"HSE06": "over 2.5", "DD-r²SCAN": "over 2.5", "HISS": "over 2.5", "r²SCAN": "over 2.5"}, "Marcus's_barrier_eV": {"HSE06": "over 2.5", "DD-r²SCAN": "over 2.5", "HISS": "over 2.5", "r²SCAN": "over 2.5"}, "emitted_light_eV": {"HSE06": 3.77, "DD-r²SCAN": 4.01, "HISS": 3.95, "r²SCAN": 3.6}, "its_width_at_0_K_eV": {"HSE06": 0.54, "DD-r²SCAN": 0.55, "HISS": 0.56, "r²SCAN": 0.52}, "doubts_on_the_cross_section": "In HSE06 the capture releases over three times its relaxation energy, where one vibration gives far too little, and other routes usually take over. An attractive centre often captures much faster through its hydrogen-like states.", "direct_multiphonon_cross_section_at_300_K_cm²": {"HSE06": "under 1e-24", "DD-r²SCAN": "under 1e-24", "HISS": "under 1e-24", "r²SCAN": "under 1e-24"}, "in_HSE06": {"coupling_eV_per_u½Å": 0.0072, "coupling_taken_at": "Al_Zr(+1)", "Sommerfeld_factor_at_300_K": 9.2}}, "hole_capture": {"reaction": "Al_Zr(0) + h⁺ → Al_Zr(+1)", "centre": "neutral", "energy_released_eV": {"HSE06": 0.54, "DD-r²SCAN": 0.95, "HISS": 1.06, "r²SCAN": -0.1}, "barrier_rests_on_an_extended_curve_in": "HSE06, DD-r²SCAN and r²SCAN", "barrier_on_the_curves_eV": {"HSE06": 0.08, "DD-r²SCAN": 0.02, "HISS": 0.02}, "Marcus's_barrier_eV": {"HSE06": 0.09, "DD-r²SCAN": 0.02, "HISS": 0.02, "r²SCAN": 0.27}, "absorbed_light_that_frees_the_carrier_eV": {"HSE06": 1.85, "DD-r²SCAN": 2.32, "HISS": 2.55, "r²SCAN": 0.86}, "doubts_on_the_cross_section": "A value over 1.7e-14 cm² passes what s-wave scattering allows at 300 K, so it only shows that the capture is very fast.", "direct_multiphonon_cross_section_at_300_K_cm²": {"HSE06": 2.3e-15, "DD-r²SCAN": 2.3e-14, "HISS": 1.9e-14, "r²SCAN": 1.1e-18}, "its_range_among_the_hybrids_in_decades": 1.0, "in_HSE06": {"coupling_eV_per_u½Å": 0.036, "coupling_taken_at": "Al_Zr(+1)", "Sommerfeld_factor_at_300_K": 1.0, "coefficient_at_300_K_cm³_per_s": 1.7e-08, "cross_section_cm²": {"150 K": 1.3e-15, "450 K": 3.2e-15}, "its_activation_energy_near_300_K_eV": 0.02}}, "agreement_between_methods": {"the_level_lies": {"in the gap's lower half": "HSE06, DD-r²SCAN and HISS", "outside the gap": "r²SCAN"}, "the_lower_barrier_on_the_curves_is": {"the hole's": "HSE06, DD-r²SCAN, HISS and r²SCAN"}, "the_electron's_capture_is": {"inverted": "HSE06, DD-r²SCAN, HISS and r²SCAN"}, "the_hole's_capture_is": {"not inverted": "HSE06, DD-r²SCAN, HISS and r²SCAN"}, "range_of_λ_among_the_hybrids_as_percent_of_its_mean": 19}, "atoms_in_HSE06": {"orbital_that_takes_the_carrier": "By Löwdin's projections at x = 0.5 and one k-point, which can make like atoms differ, it has 64% on O6 (mostly p) and 7% on O9 (mostly p), and 4% on the half of the atoms that is furthest from the defect.", "bonds_and_near_distances_that_change_most_Å_from_+1_to_0": ["Hf1–O6 2.318 → 2.156", "Hf2–O6 2.173 → 2.026", "Hf2–O10 2.130 → 2.260", "O6–Al1 2.027 → 1.914", "O1–Al1 1.901 → 1.995", "Hf3–O9 2.209 → 2.136"], "columns": "atom | place at x = 0, in Å from the defect's middle | move to x = 1, in Å | moments at x = 0 and 1, in μB | Bader charges likewise", "nearest_atoms": ["Al1 | 0.00 0.00 0.00 | -0.01 -0.07 0.13 | 0.02 0.01 | 2.59 2.59", "O1 | -0.69 1.17 -1.32 | 0.01 -0.03 0.03 | 0.00 0.00 | -1.49 -1.47", "O2 | 1.43 0.80 1.01 | 0.04 0.03 -0.01 | 0.04 0.00 | -1.46 -1.47", "O3 | 0.96 -1.47 -0.85 | 0.02 -0.02 0.04 | 0.76 0.78 | -0.94 -0.94", "O4 | -1.41 -1.13 -0.74 | -0.03 -0.01 -0.02 | 0.15 0.10 | -1.37 -1.39", "O5 | -1.08 1.15 1.16 | 0.01 0.03 0.01 | 0.00 0.00 | -1.46 -1.46", "O6 | -0.30 -1.16 1.63 | -0.03 0.03 0.06 | 0.77 0.01 | -0.91 -1.47", "O7 | 1.98 1.04 -1.53 | 0.02 0.01 -0.01 | 0.01 0.01 | -1.34 -1.33", "Hf1 | -2.16 -0.06 2.48 | 0.07 -0.07 -0.03 | 0.00 0.00 | 2.77 2.78", "O8 | 2.26 -1.83 1.72 | 0.05 0.00 0.01 | 0.03 0.00 | -1.35 -1.36", "O9 | -2.88 -1.78 1.70 | -0.09 -0.03 0.01 | 0.06 0.00 | -1.35 -1.38", "Hf2 | 0.62 -2.94 2.48 | -0.07 0.15 -0.04 | 0.00 0.00 | 2.78 2.78", "O10 | 1.84 -4.19 3.70 | -0.01 0.02 -0.01 | 0.00 0.00 | -1.38 -1.39", "Hf3 | -4.69 -2.82 2.43 | -0.02 0.00 0.00 | 0.00 0.00 | 2.78 2.78"]}, "curves_in_HSE06": {"columns": "x | Q in u½Å | the cell's energy in eV above its own minimum, of Al_Zr(+1) | of Al_Zr(0). Brackets mark a point that the curve leaves out, as one charge's electrons are changing their state there or before it, and a dash one that wasn't obtained.", "points": ["-1.70 | -5.39 | 2.601 | –", "-1.25 | -3.96 | 1.400 | –", "-0.82 | -2.60 | 0.602 | (2.599)", "-0.40 | -1.28 | 0.145 | 1.944", "0.00 | 0.00 | 0.000 | 1.027", "0.25 | 0.79 | 0.054 | 0.591", "0.50 | 1.58 | 0.210 | 0.269", "0.75 | 2.37 | 0.446 | 0.069", "1.00 | 3.16 | (0.620) | 0.000", "1.36 | 4.30 | (0.747) | 0.151", "1.71 | 5.42 | (1.183) | 0.614", "2.06 | 6.52 | (1.956) | 1.416", "2.41 | 7.63 | (3.129) | 2.620"]}, "host_crystal": {"primitive_cell_Å": ["0.0000 5.0511 0.0000", "-0.0077 0.0000 5.0781", "5.2654 0.0000 -0.0080"], "supercell_matrix": [[-2, 1, -1], [1, -2, -1], [-1, -2, 1]], "nearest_image_Å": 12.5, "means_over_directions_in_r²SCAN": {"optical_permittivity": 4.88, "static_permittivity": 23.6, "mean_longitudinal_optical_phonon_meV": 83}, "masses_of_one_band_and_valley_in_HSE06": {"electron": {"density_of_states": 1.8, "harmonic_mean": 1.8}, "hole": {"density_of_states": 2.5, "harmonic_mean": 1.7}}}, "notes_on_the_results": {"notes_with_values_in_HSE06_unless_they_name_another_method": ["The search for starts, in HSE06 or r²SCAN, met a state well under its own lowest Al_Zr(+1), at this charge or another, in which the host had rearranged further or another defect had formed. That state wasn't taken as a start.", "The search for starts, in HSE06 or r²SCAN, met a state well under its own lowest Al_Zr(0), at this charge or another, in which the host had rearranged further or another defect had formed. That state wasn't taken as a start.", "In r²SCAN the level lies outside the gap, so one of the two charges would give up its carrier to a band.", "With no defect, this host traps two holes in HSE06 as an O–O bond, and this level is little deeper than that, if at all. "]}, "run_times": ["HSE06 relaxation and search for lower electronic states in our DFT code, 3 runs (144 atoms): 35 to 40 s each on one H100.", "HSE06 in our DFT code: both charges' relaxations, the points of both curves, and the searches for lower electronic states (144 atoms): 306 s on one H100.", "HSE06 relaxation of the perfect supercell, and band edges in the primitive cell, in our DFT code (144 atoms): 24 s on one H200.", "HSE06 electron–phonon couplings with the band edges in our DFT code (144 atoms): 112 s on one H100.", "DD-r²SCAN in our DFT code: both charges' relaxations, the points of both curves, and the searches for lower electronic states (144 atoms): 398 s on one H100.", "DD-r²SCAN relaxation of the perfect supercell, and band edges in the primitive cell, in our DFT code (144 atoms): 24 s on one H200.", "HISS in our DFT code: both charges' relaxations, the points of both curves, and the searches for lower electronic states (144 atoms): 386 s on one H100.", "HISS relaxation of the perfect supercell, and band edges in the primitive cell, in our DFT code (144 atoms): 34 s on one H200.", "r²SCAN in our DFT code: both charges' relaxations, the points of both curves, and the searches for lower electronic states (144 atoms): 1,457 s on 32 vCPUs (AMD EPYC 9755).", "r²SCAN relaxation of the perfect supercell, and band edges in the primitive cell, in our DFT code (144 atoms): 17 s on 32 vCPUs (AMD EPYC)."]}